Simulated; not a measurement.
{"formula": "K2MnVF6", "space_group": "Fm-3m", "property": "relaxed structure and formation energy", "method": {"name": "r²SCAN+U (U = 1.7 eV on Mn and 1 eV on V)", "program": "dft", "known_error": "On oxides and halides with a U in our tests, it missed measured formation enthalpies by 0.03 eV per atom and volumes by 1% on average. Its competing phases and elements may have used any of our builds. Put on one zero, their energies agreed within 0.13 meV per atom in nine of ten, but about one magnetic run in fifty ended in another state."}, "notes": ["A learned potential took the relaxation's first steps, and DFT finished it. No distortion of lower symmetry was looked for, except any that an order of spins or orbitals brings, so the crystal may be unstable against one.", "The hull is built from a list of measured and predicted phases of these elements, in the same method. Most of those were relaxed by a learned potential and then loosely by DFT, which in a few left the potential's cell as it was.", "The energies of the metals with a U, and of O₂, F₂ and Cl₂, each have a shift that is fitted to measured formation enthalpies.", "In our tests on fluorides of Cr and Co, the method favoured the metal's higher valence by about 0.2 eV per metal atom, which bears on the energy above the hull.", "The formation energy is relative to bcc K, Mn's fitted energy, V's fitted energy and F₂'s fitted energy.", "Our list of phases has no other structure of this formula, so none was compared.", "In our tests on five chlorides and bromides, the gap in r²SCAN with a U was up to 1.5 eV too narrow. We have tested no fluoride, whose gap may be several eV too narrow.", "r²SCAN+U can choose the wrong magnetic order, or give one to a crystal that really has none."], "structure": {"cell": {"a": 8.321}, "sites": [["K", "8c", 0.25, 0.25, 0.25], ["Mn", "4a", 0, 0, 0], ["V", "4b", 0.5, 0.5, 0.5], ["F", "24e", 0.2516, 0, 0]], "relaxed_in": "r²SCAN+U (U = 1.7 eV on Mn and 1 eV on V)", "before_relaxation": {"source": "a calculated one from the Alexandria database", "space_group": "Fm-3m", "cell": {"a": 8.477}, "sites": [["K", "8c", 0.25, 0.25, 0.25], ["Mn", "4a", 0, 0, 0], ["V", "4b", 0.5, 0.5, 0.5], ["F", "24e", 0.2506, 0, 0]]}}, "values": {"formation_energy_eV_per_atom": -3.052, "energy_above_hull_meV_per_atom": 3, "band_gap_eV": 2.3, "gap_is_direct": false, "least_direct_gap_eV": 2.61, "density_g_per_cm3": 3.44, "volume_Å3_per_atom": 14.41, "magnetic_order": "ferrimagnetic", "kind_of_order_is_decided_in_this_method": true, "net_moment_μB_per_formula_unit": 2.0, "dimensions_of_bonding": 3, "is_polar": false, "nearest_neighbours_Å": {"V–F": 2.07, "Mn–F": 2.09, "K–F": 2.94}, "neighbours": {"K": "12 F at 2.94 Å [KF₁₂ cuboctahedron]", "Mn": "6 F at 2.09 Å [MnF₆ octahedron]", "V": "6 F at 2.07 Å [VF₆ octahedron]", "F": "1 V at 2.07 Å, 1 Mn at 2.09 Å (V–F–Mn 180°) and 4 K at 2.94 Å"}, "shortest_distances_of_other_pairs_Å": {"K–Mn": 3.6, "K–V": 3.6}, "lowest_mixture_of_other_formulas": [{"formula": "KMnF3", "space_group": "I4/mcm", "share_of_atoms": 0.5, "formation_energy_eV_per_atom": -3.037, "structure_is_from": "the Materials Project"}, {"formula": "KVF3", "space_group": "Pm-3m", "share_of_atoms": 0.5, "formation_energy_eV_per_atom": -3.074, "structure_is_from": "the Materials Project"}], "energy_above_that_mixture_meV_per_atom": 3}, "notes_on_the_results": {"notes": ["Through its 6 F, Mn shares corners with 6 V. Through its 6 F, V shares corners with 6 Mn. That count leaves out K.", "The relaxed crystal is itself among the listed phases, one from our own calculations.", "Occupations of the d shells' natural orbitals, out of 1 for each spin, with U = 1.7 eV on Mn and 1 eV on V: Mn, majority 1.00 × 3, 0.99 × 2 and minority 0.07 × 2, 0.03 × 3; V, majority 0.99 × 3, 0.11 × 2 and minority 0.10 × 2, 0.04 × 3.", "The band gap runs from the top of the valence bands at X in the minority spin to the bottom of the conduction bands at Γ in the other. The least direct gap within one spin lies at Γ."]}, "run_times": {"relaxation_and_ground_state": ["The learned potential PET-OMat, first guess at the structure, which DFT may not use (10 atoms): 7 s on 4 vCPUs (AMD EPYC).", "r²SCAN+U single point, 10 runs (spin-polarised): from 6 s (20 atoms, 32 k-points, light settings) to 40 s (40 atoms, 16 k-points, light settings) on 4 vCPUs, summing to 2.3 min.", "r²SCAN+U single point (20 atoms, 216 k-points, spin-polarised): 18 s on 16 vCPUs (Intel Xeon).", "r²SCAN+U relaxation, 2 runs (10 atoms, 4×4×4 k-mesh, spin-polarised, 5 steps): 9 to 21 s each on 4 vCPUs.", "r²SCAN+U relaxation (20 atoms, 216 k-points, spin-polarised, 4 steps): 26 s on 16 vCPUs (Intel Xeon).", "r²SCAN+U single point with band energies, 2 runs (10 atoms, 432 k-points, spin-polarised): 9 s (bands at 9 k-points) and 32 s (bands at 34 k-points) on 4 vCPUs.", "Together these used 26 vCPU-minutes."]}}